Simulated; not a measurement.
{"formula": "CsRbSiSeS2", "space_group": "C2/m", "property": "band gap", "method": {"name": "HSE06, without phonons or spin–orbit coupling, but for the values that name the coupling", "program": "dft", "known_error": "In our tests on 150 semiconductors to which it gave 1 to 4 eV, HSE06 missed the measured gap by 0.3 eV on average, and was up to about 1 eV too narrow in ionic ones."}, "notes": ["HSE06's band edges were sought on its k-mesh, at points where the ground state's bands lie at or near their edges, and where its own levels pointed to a narrower gap. So a place that symmetry doesn't fix is usually taken from those bands, and is only rough.", "Coordinates of k are in the reciprocal axes of the conventional cell."], "structure": {"cell": {"a": 13.778, "b": 7.08, "c": 9.968, "beta": 127.37}, "sites": [["Cs", "4i", 0.1979, 0, 0.8083], ["Rb", "4i", 0.4163, 0, 0.6492], ["Si", "4i", 0.1143, 0, 0.1795], ["Se", "4i", 0.2981, 0, 0.2388], ["S", "4g", 0, 0.2285, 0], ["S", "4i", 0.1133, 0, 0.3859]], "relaxed_in": "r²SCAN+rVV10", "starting_structure": "a calculated one from the Open Quantum Materials Database"}, "values": {"band_gap_eV": 3.64, "gap_type": "indirect", "valence_top_at": "Γ", "conduction_bottom_at": "zone-boundary point k = (1, 0, −0.5)", "least_direct_gap_eV": 3.74, "least_direct_gap_at": "near k = (0.67, 0, −0.25)", "band_gap_with_spin_orbit_eV": 3.63}, "ground_state": {"method": "r²SCAN+rVV10", "program": "dft", "energy_above_hull_meV_per_atom": 5, "band_gap_eV": 3.0, "magnetic_order": "none"}, "notes_on_the_results": {"notes": ["The gap with spin–orbit coupling is HSE06's, less the 0.01 eV that the coupling takes from the gap in r²SCAN on this structure."]}, "run_times": {"this_property": ["HSE06 single point with band energies (12 atoms, 18 k-points, bands at 5 k-points): 17 s on 16 vCPUs (Intel Xeon).", "r²SCAN single point, 2 runs (12 atoms): 21 s (30 k-points) and 28 s (108 k-points) on 4 vCPUs (Intel Xeon).", "r²SCAN single point with band energies (12 atoms, 30 k-points, bands at 62 k-points): 11 s on 16 vCPUs (Intel Xeon).", "r²SCAN single point with band energies (12 atoms, 30 k-points, bands at 21 k-points): 21 s on 4 vCPUs (Intel Xeon).", "r²SCAN+SOC single point with band energies (12 atoms, 30 k-points, with a search for the band edges over many further k-points): 30 s on 16 vCPUs (Intel Xeon).", "Together these used 20 vCPU-minutes.", "Of these, the runs added for a study of the band edges with spin–orbit coupling (methods run: r²SCAN, r²SCAN+SOC) used 16 vCPU-minutes.", "A calculation may also rest on runs that weren't added for it."]}}